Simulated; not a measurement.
{"formula": "CdBeSe2", "space_group": "Pna2_1", "property": "Seebeck coefficient against doping and temperature", "of": {"carriers": "holes"}, "method": {"name": "Boltzmann equation at a constant relaxation time, on r²SCAN's bands with spin–orbit coupling", "program": "The DFT code and BoltzTraP2 26.3.1", "known_error": "In our only tests with gaps over 1 eV in r²SCAN, on three oxides and TiCoSb, whose gaps reach 2.2 eV, it fell short of all 14 measured coefficients, typically by a third. Our checks add no k-points between the lines that a note describes, so a value can occasionally be off by several times what they show, above all where many bands cross near an edge, as in a supercell."}, "notes": ["Each mass is that of one parabolic band with as many holes and the same conductivity or Seebeck coefficient.", "The values without an axis are for grains of all orientations side by side.", "While one sign of carrier conducts, the coefficient depends on how the relaxation time changes with energy, and not on its length. The second set of values has scattering in proportion to the density of states, which in doped crystals missed measurements by more, nearly always falling short, and sometimes had the wrong sign.", "The highest power factor is sought among the dopings of 10¹⁷ to 10²¹ per cm³ that give the coefficient the carriers' own sign, and leave the Fermi level within 0.5 eV of the gap.", "Doping only moves the Fermi level in the static crystal's bands, which is crude at 10²¹ per cm³. Phonon drag and polarons are left out, and whether the crystal can be so doped or so heated isn't calculated.", "The remaining notes are on the crystal's structure and ground state.", "The gap in r²SCAN is typically 20 to 30% too narrow, by our tests."], "structure": {"cell": {"a": 6.785, "b": 8.032, "c": 6.525}, "sites": [["Cd", "4a", 0.0887, 0.1227, 0], ["Be", "4a", 0.0719, 0.6258, 0.0014], ["Se", "4a", 0.0534, 0.5982, 0.6575], ["Se", "4a", 0.109, 0.1518, 0.5961]], "relaxed_in": "r²SCAN", "starting_structure": "a calculated one from the Alexandria database"}, "values": {"net_doping_per_cm3": [1e+18, 1e+19, 1e+20, 1e+21], "seebeck_coefficient_microvolt_per_K": {"300 K": [469, 280, 134, 40], "600 K": [596, 400, 217, 80], "900 K": [662, 464, 273, 113]}, "seebeck_coefficient_with_scattering_by_density_of_states_microvolt_per_K": {"300 K": [378, 191, 72, 9], "600 K": [504, 309, 140, 25], "900 K": [574, 377, 191, 45]}, "seebeck_coefficient_by_axis_microvolt_per_K": {"a": {"300 K": [449, 259, 118, 38], "600 K": [576, 380, 202, 75], "900 K": [647, 450, 260, 107]}, "b": {"300 K": [474, 286, 139, 41], "600 K": [602, 405, 221, 80], "900 K": [666, 468, 276, 114]}, "c": {"300 K": [516, 324, 154, 43], "600 K": [622, 424, 233, 84], "900 K": [678, 480, 286, 119]}}, "conductivity_over_relaxation_time_1e18_per_ohm_m_s": {"300 K": [0.036, 0.34, 3.0, 24], "600 K": [0.03, 0.29, 2.8, 23], "900 K": [0.026, 0.26, 2.5, 21]}, "conductivity_over_relaxation_time_by_axis_1e18_per_ohm_m_s": {"a": {"300 K": [0.054, 0.51, 3.8, 25], "600 K": [0.038, 0.37, 3.4, 24], "900 K": [0.031, 0.31, 2.9, 22]}, "b": {"300 K": [0.032, 0.31, 2.8, 24], "600 K": [0.028, 0.28, 2.7, 23], "900 K": [0.025, 0.25, 2.5, 21]}, "c": {"300 K": [0.021, 0.21, 2.3, 22], "600 K": [0.023, 0.23, 2.4, 21], "900 K": [0.022, 0.22, 2.2, 20]}}, "fermi_level_below_the_valence_band_top_eV": {"300 K": [-0.07, -0.01, 0.08, 0.29], "600 K": [-0.21, -0.09, 0.04, 0.27], "900 K": [-0.39, -0.21, -0.02, 0.24]}, "conductivity_mass_in_electron_masses": {"300 K": [0.79, 0.82, 0.94, 1.2], "600 K": [0.95, 0.96, 1.0, 1.2], "900 K": [1.1, 1.1, 1.1, 1.4]}, "seebeck_mass_in_electron_masses": {"300 K": [0.83, 0.87, 1.1, 1.3], "600 K": [1.1, 1.1, 1.2, 1.4], "900 K": [1.2, 1.2, 1.3, 1.4]}, "highest_power_factor_over_relaxation_time_1e10_W_per_m_K2_s": {"300 K": 5.7, "600 K": 16, "900 K": 28}, "doping_at_that_power_factor_per_cm3": {"300 K": 2e+20, "600 K": 4e+20, "900 K": 6e+20}, "seebeck_coefficient_at_that_power_factor_microvolt_per_K": {"300 K": 105, "600 K": 132, "900 K": 142}, "gap_of_these_bands_eV": 2.27}, "ground_state": {"method": "r²SCAN", "program": "dft", "energy_above_hull_meV_per_atom": 26, "magnetic_order": "none"}, "notes_on_the_results": {"notes": ["The bands have a gap of 2.27 eV, against a gap of 2.38 eV without spin–orbit coupling.", "Within 0.3 eV of their top, the valence bands have maxima at Γ (one valley) and at Γ (one valley, 0.07 eV lower).", "The sums count the calculated bands' states within 1.2 eV of the band edges, with BoltzTraP2's limit on the Fermi function's argument (fd._FD_XMAX) set to 60. For the second set, our script finds the mean squared velocity at each energy in bins of 0.005 meV, on up to eight randomly shifted k-meshes.", "BoltzTraP2 interpolated the bands from 348 k-points that symmetry leaves distinct, and misses further points near the edges by about 1 meV. The crystal's lattice planes lie up to 8.0 Å apart, so each k-point near a band edge was put on a line of 12 across the zone, at right angles to those planes. As a check, the sums were repeated with lines of half as many, and with a Fourier series that is smoother from one line to the next, each time with other random shifts. That changes the given tables of Seebeck coefficients and conductivities by 4% or less, with a coefficient's size taken as at least 86 μV/K and at most 500."]}, "run_times": {"this_property": ["r²SCAN+SOC single point with band energies, 4 runs (16 atoms, 36 k-points): from 23 s (bands at 4 k-points) to 72 s (bands at 54 k-points) on 16 vCPUs (AMD EPYC), summing to 3.2 min.", "r²SCAN+SOC single point with band energies, 2 runs (16 atoms, 36 k-points, bands at 130 k-points): 5.2 to 6.2 min each on 16 vCPUs (Intel Xeon).", "BoltzTraP2, band interpolation and Boltzmann transport, 3 runs (16 atoms, 20 bands): from 17 s to 30 s (both of those: 348 irreducible k-points) on 4 vCPUs (AMD EPYC), summing to 73 s.", "BoltzTraP2, band interpolation and search for valleys (16 atoms, 20 bands, 94 irreducible k-points): 7 s on 4 vCPUs (Intel Xeon).", "Together these used 4.0 vCPU-hours."]}}